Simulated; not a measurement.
{"formula": "Sc2Zn16Ge", "space_group": "R3m", "property": "Bader charges", "method": {"name": "r²SCAN, with Bader's analysis of the density", "program": "our DFT code", "known_error": "In our tests on over 100 crystals, our DFT code's and VASP's mean charges of an element differed by 0.01 e in the median, and by about 0.3 e at most, in perchlorates, where our DFT code's match a calculation with all the electrons."}, "notes": ["Sites are numbered by element in the order of the structure's list, and are given only where an element's atoms differ by 0.05 e or more.", "A Bader charge is not an oxidation state: in a salt it's usually smaller, and in an alloy it also counts how the atoms share the space.", "Our own script averages the atoms' charges, and gives any maximum of the density on a bond between two like atoms of a non-metal or metalloid to those atoms.", "Electrons between the atoms, as in an electride, count as an atom's unless the density has a maximum there."], "structure": {"cell": {"a": 8.85, "c": 12.711}, "sites": [["Sc", "3a", 0, 0, 0], ["Sc", "3a", 0, 0, 0.3383], ["Zn", "3a", 0, 0, 0.5751], ["Zn", "9b", 0.1622, 0.8378, 0.5028], ["Zn", "9b", 0.1629, 0.8371, 0.1612], ["Zn", "9b", 0.1751, 0.8249, 0.8451], ["Zn", "18c", 0.0003, 0.3166, 0.6695], ["Ge", "3a", 0, 0, 0.7739]], "relaxed_in": "r²SCAN", "starting_structure": "a calculated one from the Alexandria database"}, "values": {"mean_charges_e": {"Sc": 1.52, "Zn": -0.15, "Ge": -0.58}, "charges_of_unlike_sites_e": {"Zn1": 0.0, "Zn2": -0.11, "Zn3": -0.2, "Zn4": -0.17, "Zn5": -0.17}, "mean_basin_volumes_Å3": {"Sc": 12.8, "Zn": 15.1, "Ge": 20.2}}, "ground_state": {"method": "r²SCAN", "program": "our DFT code", "energy_above_hull_meV_per_atom": 27, "magnetic_order": "none"}, "run_times": {"this_property": ["Our DFT code, r²SCAN single point with Bader charges (19 atoms, 400 k-points): 55 s on 16 vCPUs (Intel Xeon)."]}}